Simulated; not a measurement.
{"material": "amorphous SiO₂/largely crystalline HfO₂ with an oxide layer of 75% Ce and 25% Al", "family": "dipole layers between amorphous silica and largely crystalline hafnia", "design": {"dopant": "Al", "codopant": "Ce", "share": 75}, "added_cations_1e14_per_cm2": {"Al": 1.81, "Ce": 5.44}, "method": "Learned potentials made this structure. NEP89 quenched the two films, and PET-MAD relaxed them, and then, with every mass set to 25 u, melted the middle of the stack at 5000 K, held it at 3200 K for 4.5 ps, cooled it to 1400 K in 9 ps and then to 100 K, and relaxed it. r²SCAN at 500 eV (PAW, Γ point, dipole correction) then relaxed it for up to 12 steps, towards 0.12 eV/Å. Atoms tagged 0 stayed where the potentials put them, and those tagged 2 moved as one body. The undoped stacks' and crystalline oxides' values were calculated beforehand in the DFT code, with the same PAW files. A threshold shift is the vacuum step of a blank, which is the same stack with a layer of HfO₂, less this stack's.", "check_against_measurements": "This method missed its check: for six elements, differences between mean shifts were 0.32 V off, where 0.25 was allowed and predicting no change gives 0.44. That supports a large change's direction, and not its size. The other quantities are unchecked. Measured with Al alone, in other stacks: +40 mV for each 10¹⁴/cm² (Suarez-Segovia et al., IEEE Electron Device Letters), and +0.12 V for 0.56 nm of its oxide (Zheng et al., IEEE Transactions on Electron Devices, 2022). No measured shift was compared for Ce.", "limits": "There is no silicon channel, gate metal or fixed charge, and the layer was put at the interface by hand. The potentials have no explicit long-range electrostatics. PET-MAD's energies favour large dipoles more than r²SCAN's do, so it probably exaggerates differences between layers. The slab's free faces can set its gap. The melt's height is fixed by an assumed volume for each oxide, which the added thickness mostly repeats.", "note": "This is one small glass. Its step scatters from glass to glass by 0.6 to 1.2 V, depending on the layer, so only the mean of many is a prediction. A state's shares are as the DFT code divides it among the atoms, and another division would give other shares.", "zero_of_the_shifts": "The blank only adds HfO₂ to HfO₂, which should shift nothing, yet its vacuum step lies 0.26 ± 0.05 V from that of the stack with no layer, for an unknown cause. So the zero of these shifts is unsure by about that much, and those from the blank were mostly more negative than the measured ones.", "threshold_shift_of_all_cells_V": {"mean": -0.369, "standard_error": 0.062, "cells": 121, "mean_from_the_stack_with_no_layer": -0.102}, "r2SCAN": {"vacuum_step_hafnia_less_silica_eV": -0.437, "slab_gap_eV": 1.181, "highest_filled_state_shares": {"O": 0.95, "Si": 0.0, "Hf": 0.05, "Ce": 0.0, "Al": 0.0}, "lowest_empty_state_shares": {"O": 0.03, "Si": 0.0, "Hf": 0.0, "Ce": 0.97, "Al": 0.0}, "threshold_shift_V": -1.152, "largest_force_left_eV_per_angstrom": 0.08, "dopants": {"Al": {"effective_coordination_number": 4.44, "oxygen_bond_angstrom": 1.798, "share_of_its_oxygens_on_Si": 0.25, "share_of_its_oxygens_on_Hf": 0.75}, "Ce": {"effective_coordination_number": 4.74, "oxygen_bond_angstrom": 2.226, "share_of_its_oxygens_on_Si": 0.48, "share_of_its_oxygens_on_Hf": 0.44}}, "Si_O_Si_bridges": 42, "oxygens_on_one_Si": 13, "O_O_bonds": 0}, "structure_from_the_learned_potentials": {"cell_angstrom": [10.5, 10.5, 29.0], "elements": "O Si O O Si O O O O O O O Si Si O O Si Si O O Si O O O O O O Si Si O Si Si O Si Si Si O Si O O O Si Si O O O O O Si Si O O Si Si O O O O O O Si O O O O Si O O O O Si O O O O Hf O O Hf O O O O O O O Hf O O O O O O Hf O O O O Hf O O O Hf Hf O O Hf Hf O O O O O O O O Hf O Hf O Hf Hf O Hf O Hf O Hf O Hf Hf O Hf O O Hf O Hf Hf O O Hf O Hf Ce O Ce O Al O O O Ce O O Al Ce O Ce O O O O O O Ce O", "tags": "11101010001001110000010010011111101100010101111100010010000101001011001012222211221111222121212211221211112221111112122212222121211121212221121111111111111111111111111", "positions_angstrom": [[2.015, 5.319, 9.896], [4.116, 8.731, 16.364], [5.465, 2.869, 12.608], [10.174, 3.996, 5.269], [6.26, 8.865, 14.25], [6.128, 1.006, 5.747], [5.756, 1.793, 10.236], [4.032, 7.667, 8.37], [0.287, 7.834, 7.585], [8.171, 8.088, 7.934], [5.653, 8.956, 12.743], [9.475, 1.37, 5.66], [5.433, 10.312, 6.641], [2.796, 3.998, 9.421], [9.545, 9.272, 9.924], [10.427, 1.261, 10.406], [9.619, 8.668, 8.335], [2.504, 10.096, 6.903], [2.319, 4.42, 5.647], [2.261, 8.677, 6.101], [0.765, 8.012, 6.04], [7.084, 6.875, 10.137], [1.303, 0.606, 6.53], [10.314, 9.224, 5.43], [10.173, 6.885, 10.156], [5.412, 8.695, 6.324], [7.575, 3.194, 5.571], [1.203, 6.537, 10.549], [4.415, 8.27, 11.939], [3.825, 3.575, 10.582], [6.212, 5.972, 11.218], [9.13, 0.316, 10.453], [10.04, 3.934, 9.858], [4.936, 7.294, 7.066], [5.307, 3.143, 11.026], [0.536, 2.744, 10.38], [6.409, 2.52, 7.873], [6.594, 1.3, 8.934], [6.242, 6.45, 7.513], [1.763, 2.755, 9.31], [8.523, 5.543, 8.493], [7.757, 6.258, 13.931], [10.264, 0.127, 6.314], [8.057, 1.016, 9.48], [1.041, 3.16, 11.858], [6.677, 5.774, 12.809], [6.188, 4.473, 10.618], [3.777, 7.597, 20.059], [9.132, 2.937, 5.977], [0.816, 5.0, 5.901], [6.099, 10.469, 8.124], [2.037, 7.868, 10.148], [6.217, 2.586, 6.248], [9.75, 4.507, 8.367], [1.041, 6.372, 12.166], [9.269, 3.171, 7.582], [0.504, 5.069, 7.499], [4.152, 6.164, 6.19], [0.719, 6.55, 5.337], [4.176, 9.162, 10.583], [3.755, 4.588, 6.42], [4.813, 6.758, 11.396], [2.544, 9.824, 8.495], [3.454, 4.271, 7.984], [3.178, 8.12, 12.925], [7.463, 6.754, 8.506], [6.747, 10.323, 14.767], [8.587, 0.015, 11.938], [3.888, 0.28, 6.5], [4.923, 3.544, 5.922], [3.211, 8.639, 9.387], [9.679, 10.195, 7.777], [5.406, 8.054, 15.347], [2.732, 2.39, 21.711], [0.006, 2.382, 21.906], [4.136, 7.632, 22.201], [2.764, 0.633, 23.662], [8.016, 0.634, 23.662], [8.129, 6.134, 19.532], [1.656, 0.677, 19.849], [0.0, 5.878, 21.91], [8.01, 4.133, 23.677], [2.354, 5.005, 14.144], [3.178, 2.224, 18.208], [10.448, 2.308, 18.564], [2.671, 8.127, 15.866], [9.383, 4.129, 22.201], [2.76, 4.13, 23.672], [0.326, 0.627, 23.721], [6.668, 7.783, 19.673], [2.724, 5.876, 21.714], [6.91, 0.897, 19.454], [7.974, 5.876, 21.716], [5.139, 2.062, 19.162], [7.983, 2.392, 21.716], [0.007, 9.377, 21.902], [8.997, 4.226, 20.137], [1.248, 8.771, 18.87], [1.474, 2.381, 23.293], [8.013, 7.63, 23.667], [0.363, 3.547, 15.862], [5.572, 7.636, 23.731], [0.284, 10.42, 18.665], [10.054, 1.878, 16.53], [3.992, 3.774, 20.001], [4.855, 4.419, 16.592], [4.136, 4.133, 22.201], [6.725, 2.384, 23.298], [5.253, 9.381, 21.909], [2.453, 5.788, 17.117], [1.474, 4.527, 19.112], [7.686, 5.692, 15.474], [0.034, 6.435, 15.921], [9.191, 7.745, 20.055], [1.149, 0.644, 16.829], [0.322, 7.63, 23.726], [6.757, 4.099, 16.974], [5.576, 0.633, 23.724], [9.388, 7.628, 22.198], [5.569, 4.133, 23.73], [7.797, 9.446, 19.46], [4.142, 0.635, 22.197], [2.761, 7.63, 23.668], [6.72, 5.882, 23.301], [5.257, 2.385, 21.908], [8.442, 2.396, 19.463], [5.25, 5.884, 21.915], [3.267, 1.004, 16.541], [2.731, 9.38, 21.713], [0.677, 4.952, 17.287], [2.989, 9.386, 19.601], [8.77, 1.156, 15.219], [1.473, 9.377, 23.293], [3.613, 9.772, 17.714], [7.983, 9.38, 21.714], [2.02, 2.702, 19.727], [0.319, 4.128, 23.727], [9.393, 0.629, 22.196], [6.723, 9.382, 23.295], [5.419, 1.582, 17.193], [9.324, 0.469, 20.104], [1.469, 5.877, 23.297], [9.221, 6.047, 13.303], [7.146, 0.55, 16.684], [7.584, 1.796, 13.477], [3.234, 2.342, 15.05], [4.41, 3.861, 14.542], [6.643, 3.435, 18.987], [6.337, 7.647, 17.869], [4.225, 0.553, 20.135], [6.566, 3.073, 15.102], [6.511, 5.814, 18.14], [0.396, 4.33, 13.461], [4.605, 7.537, 17.502], [8.155, 7.682, 17.578], [8.91, 6.537, 16.556], [3.703, 5.785, 18.712], [0.199, 8.694, 13.417], [1.765, 7.294, 14.293], [4.147, 10.142, 15.441], [7.632, 7.911, 14.001], [9.175, 5.289, 17.818], [8.163, 2.453, 17.328], [8.935, 10.428, 17.67], [6.479, 9.484, 17.705], [9.516, 8.047, 12.048], [9.006, 3.15, 13.179]]}, "structure_after_r2SCAN": {"cell_angstrom": [10.5, 10.5, 29.0], "elements": "O Si O O Si O O O O O O O Si Si O O Si Si O O Si O O O O O O Si Si O Si Si O Si Si Si O Si O O O Si Si O O O O O Si Si O O Si Si O O O O O O Si O O O O Si O O O O Si O O O O Hf O O Hf O O O O O O O Hf O O O O O O Hf O O O O Hf O O O Hf Hf O O Hf Hf O O O O O O O O Hf O Hf O Hf Hf O Hf O Hf O Hf O Hf Hf O Hf O O Hf O Hf Hf O O Hf O Hf Ce O Ce O Al O O O Ce O O Al Ce O Ce O O O O O O Ce O", "tags": "11101010001001110000010010011111101100010101111100010010000101001011001012222211221111222121212211221211112221111112122212222121211121212221121111111111111111111111111", "positions_angstrom": [[2.031, 5.308, 9.868], [4.433, 8.6, 16.143], [5.497, 2.891, 12.526], [10.174, 3.996, 5.269], [6.44, 8.794, 14.022], [6.128, 1.006, 5.747], [5.741, 1.77, 10.22], [4.032, 7.667, 8.37], [0.287, 7.834, 7.585], [8.171, 8.088, 7.934], [5.836, 8.945, 12.524], [9.475, 1.37, 5.66], [5.433, 10.312, 6.641], [2.774, 3.971, 9.39], [9.555, 9.252, 9.915], [10.455, 1.229, 10.355], [9.619, 8.668, 8.335], [2.504, 10.096, 6.903], [2.319, 4.42, 5.647], [2.261, 8.677, 6.101], [0.765, 8.012, 6.04], [7.081, 6.878, 10.119], [1.303, 0.606, 6.53], [10.314, 9.224, 5.43], [10.232, 6.881, 10.123], [5.412, 8.695, 6.324], [7.575, 3.194, 5.571], [1.256, 6.537, 10.519], [4.501, 8.318, 11.834], [3.774, 3.507, 10.556], [6.166, 5.955, 11.128], [9.153, 0.296, 10.412], [10.035, 3.918, 9.858], [4.936, 7.294, 7.066], [5.276, 3.137, 10.957], [0.547, 2.718, 10.326], [6.409, 2.52, 7.873], [6.594, 1.3, 8.934], [6.242, 6.45, 7.513], [1.73, 2.749, 9.211], [8.523, 5.543, 8.493], [7.822, 6.148, 13.695], [10.264, 0.127, 6.314], [8.058, 1.018, 9.487], [1.13, 3.122, 11.776], [6.605, 5.704, 12.716], [6.114, 4.475, 10.486], [4.143, 7.415, 19.733], [9.132, 2.937, 5.977], [0.816, 5.0, 5.901], [6.099, 10.469, 8.124], [2.084, 7.881, 10.17], [6.217, 2.586, 6.248], [9.75, 4.507, 8.367], [1.123, 6.371, 12.139], [9.269, 3.171, 7.582], [0.504, 5.069, 7.499], [4.152, 6.164, 6.19], [0.719, 6.55, 5.337], [4.234, 9.225, 10.504], [3.755, 4.588, 6.42], [4.787, 6.773, 11.301], [2.544, 9.824, 8.495], [3.454, 4.271, 7.984], [3.299, 8.243, 12.861], [7.463, 6.754, 8.506], [6.997, 10.198, 14.583], [8.648, 0.007, 11.91], [3.888, 0.28, 6.5], [4.923, 3.544, 5.922], [3.23, 8.656, 9.371], [9.679, 10.195, 7.777], [5.6, 7.874, 15.04], [3.101, 2.208, 21.392], [0.375, 2.199, 21.587], [4.505, 7.449, 21.882], [3.133, 0.451, 23.343], [8.385, 0.451, 23.344], [8.508, 5.949, 19.248], [1.992, 0.471, 19.528], [0.369, 5.696, 21.592], [8.379, 3.95, 23.358], [2.606, 4.947, 13.908], [3.51, 2.02, 17.946], [10.813, 2.179, 18.234], [2.915, 8.091, 15.776], [9.752, 3.946, 21.883], [3.129, 3.948, 23.353], [0.694, 0.444, 23.402], [7.04, 7.579, 19.37], [3.092, 5.694, 21.395], [7.271, 0.718, 19.081], [8.342, 5.694, 21.397], [5.465, 1.902, 18.904], [8.352, 2.21, 21.397], [0.375, 9.194, 21.584], [9.383, 4.044, 19.813], [1.641, 8.552, 18.542], [1.842, 2.199, 22.975], [8.382, 7.447, 23.348], [0.635, 3.304, 15.533], [5.94, 7.454, 23.412], [0.643, 10.181, 18.357], [10.342, 1.624, 16.234], [4.326, 3.613, 19.689], [5.043, 4.273, 16.533], [4.505, 3.95, 21.882], [7.094, 2.202, 22.98], [5.621, 9.198, 21.591], [2.654, 5.652, 16.738], [1.868, 4.341, 18.773], [7.897, 5.54, 15.208], [0.233, 6.048, 15.394], [9.558, 7.584, 19.712], [1.494, 0.441, 16.536], [0.69, 7.447, 23.407], [6.961, 3.877, 16.758], [5.945, 0.45, 23.405], [9.757, 7.445, 21.88], [5.938, 3.95, 23.411], [8.13, 9.251, 19.194], [4.511, 0.452, 21.879], [3.13, 7.447, 23.35], [7.089, 5.699, 22.983], [5.626, 2.203, 21.59], [8.8, 2.224, 19.168], [5.618, 5.702, 21.596], [3.565, 0.862, 16.253], [3.099, 9.197, 21.394], [0.983, 4.668, 16.993], [3.351, 9.208, 19.311], [8.982, 1.087, 14.916], [1.841, 9.194, 22.975], [4.044, 9.662, 17.469], [8.351, 9.197, 21.395], [2.338, 2.495, 19.44], [0.687, 3.946, 23.409], [9.762, 0.446, 21.877], [7.092, 9.199, 22.977], [5.781, 1.519, 16.913], [9.685, 0.282, 19.777], [1.838, 5.694, 22.979], [9.2, 5.929, 12.913], [7.458, 0.399, 16.491], [7.667, 1.757, 13.316], [3.443, 2.272, 14.859], [4.482, 3.913, 14.394], [6.979, 3.269, 18.775], [6.694, 7.457, 17.57], [4.582, 0.374, 19.835], [6.749, 3.025, 14.856], [6.946, 5.634, 17.826], [0.403, 4.315, 13.333], [4.946, 7.344, 17.219], [8.488, 7.556, 17.169], [9.201, 6.333, 16.226], [3.95, 5.606, 18.407], [0.306, 8.581, 13.518], [2.012, 7.221, 14.222], [4.466, 10.002, 15.17], [7.786, 7.807, 13.747], [9.621, 5.222, 17.554], [8.497, 2.337, 17.048], [9.32, 10.322, 17.312], [6.801, 9.298, 17.432], [9.675, 8.047, 12.051], [9.119, 3.154, 12.966]]}, "run_times": ["melt and quench of 2 cells with the learned potential PET-MAD, 64 runs (167 atoms): 2,063 to 5,557 s each on 4 vCPUs (AMD EPYC, Intel Xeon).", "r²SCAN relaxation, 128 runs (167 atoms): 404 to 10,695 s each on 16 vCPUs (AMD EPYC, Intel Xeon).", "HSE06 single point, 3 runs (167 atoms): 471 to 1,102 s each on 16 vCPUs (AMD EPYC, Intel Xeon)."]}